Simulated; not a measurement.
{"formula": "Cs3AuI2", "space_group": "Immm", "property": "refractive index and optical absorption", "method": {"name": "r²SCAN+rVV10 by independent particles, moved to HSE06's gap, without excitons, local fields, phonons or spin–orbit coupling", "program": "dft", "known_error": "In our tests on 54 crystals with direct gaps over 1.2 eV, it missed the refractive index measured below the gap by 3% on average, while Abbe numbers were about a quarter too high, and absorption near the edge was often only half the measured."}, "notes": ["The onsets share the error of HSE06's gap. In our tests on 150 semiconductors to which it gave 1 to 4 eV, HSE06 missed the measured gap by 0.3 eV on average, and was up to about 1 eV too narrow in ionic ones.", "Coordinates of k are in the reciprocal axes of the conventional cell.", "The remaining notes are on the crystal's structure and ground state.", "In our tests on compounds of Rh, Ir, Pd, Pt or Au with oxygen or a halogen, the gap in r²SCAN+rVV10 was typically 30 to 50% narrower than HSE06's, which may itself be too wide."], "caution": "Some of these results are doubtful; see the notes after them.", "structure": {"cell": {"a": 5.296, "b": 7.531, "c": 15.918}, "sites": [["Cs", "2a", 0, 0, 0], ["Cs", "4i", 0, 0, 0.345], ["Au", "2d", 0.5, 0, 0.5], ["I", "4j", 0.5, 0, 0.1711]], "relaxed_in": "r²SCAN+rVV10", "starting_structure": "a guess, made by putting other elements into a structure that a learned potential had relaxed, and scaling its cell"}, "values": {"refractive_index_at_long_wavelengths": 1.83, "electronic_permittivity": 3.33, "refractive_index_at_589_nm": 1.9, "birefringence_at_long_wavelengths": 0.002, "birefringence_at_589_nm": 0.006, "abbe_number": 15, "onset_of_direct_absorption_at_1_per_μm_eV": 3.95, "onset_above_band_gap_eV": 0.14, "onset_of_direct_absorption_at_10_per_μm_eV": 4.01, "direct_absorption_at_589_nm_per_μm": 0, "efficiency_of_an_ideal_solar_cell_0.5_μm_thick_by_direct_absorption_percent": 0.0}, "ground_state": {"method": "r²SCAN+rVV10", "program": "dft", "energy_above_hull_meV_per_atom": 72, "magnetic_order": "none"}, "notes_on_the_results": {"notes": ["Every transition is moved up by 0.30 eV, which makes the least direct gap 3.95 eV, as in HSE06. The band gap in HSE06 is 3.81 eV, and without phonons nothing is absorbed between the two.", "The transition across r²SCAN+rVV10's least direct gap, at the zone-boundary point k = (0, 0.5, 0.5), is allowed: its Kane energy 2|p|²/m is 2.51 eV, as a mean over polarisations (0.00 along a, 5.5 along b and 2.1 along c).", "Up to 11 eV, the mean ε₂, smoothed by 0.1 eV, has peaks of 3.8 at 4.4 eV and 3.8 at 8.3 eV.", "Spin–orbit coupling, which is left out, narrows the least direct gap by 0.07 eV, and may move the onsets by as much."]}, "run_times": {"this_property": ["HSE06 single point with band energies (6 atoms, 16 k-points, bands at 5 k-points): 8 s on 16 vCPUs (Intel Xeon).", "r²SCAN+rVV10 single point with independent-particle optics (6 atoms, 48 k-points, 92 bands, k·p interpolation between the k-points): 39 s on 4 vCPUs (Intel Xeon).", "r²SCAN+rVV10 single point with independent-particle optics (6 atoms, 48 k-points, 1 k-point for the optics, 23 empty bands): 23 s on 4 vCPUs (Intel Xeon).", "Together these used 6.3 vCPU-minutes."]}}